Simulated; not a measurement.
{"formula": "ZnAlON", "space_group": "Pca2_1", "property": "Seebeck coefficient against doping and temperature", "of": {"carriers": "holes"}, "method": {"name": "Boltzmann equation at a constant relaxation time, on r²SCAN's bands with spin–orbit coupling", "program": "The DFT code and BoltzTraP2 26.3.1", "known_error": "In our only tests with gaps over 1 eV in r²SCAN, on three oxides and TiCoSb, whose gaps reach 2.2 eV, it fell short of all 14 measured coefficients, typically by a third."}, "notes": ["BoltzTraP2 interpolated the bands from 150 k-points that symmetry leaves distinct, and misses further points near the edges by about 1 meV.", "Each mass is that of one parabolic band with as many holes and the same conductivity or Seebeck coefficient.", "The values without an axis are for grains of all orientations side by side.", "While one sign of carrier conducts, the coefficient depends on how the relaxation time changes with energy, and not on its length. The second set of values has scattering in proportion to the density of states, which in doped crystals missed measurements by more, nearly always falling short, and sometimes had the wrong sign.", "Doping only moves the Fermi level in the static crystal's bands, which is crude at 10²¹ per cm³. Phonon drag and polarons are left out, and whether the crystal can be so doped or so heated isn't calculated.", "The remaining notes are on the crystal's structure and ground state.", "The gap in r²SCAN is typically 20 to 30% too narrow, by our tests."], "caution": "Some of these results are doubtful; see the notes after them.", "structure": {"cell": {"a": 5.477, "b": 6.311, "c": 5.097}, "sites": [["Zn", "4a", 0.0759, 0.1397, 0], ["Al", "4a", 0.0864, 0.6173, 0.0008], ["O", "4a", 0.0664, 0.1388, 0.4019], ["N", "4a", 0.0964, 0.6099, 0.3679]], "relaxed_in": "r²SCAN", "starting_structure": "a calculated one from the Open Quantum Materials Database"}, "values": {"net_doping_per_cm3": [1e+18, 1e+19, 1e+20, 1e+21], "seebeck_coefficient_microvolt_per_K": {"300 K": [588, 390, 204, 85], "600 K": [706, 508, 314, 149], "900 K": [772, 574, 378, 194]}, "seebeck_coefficient_with_scattering_by_density_of_states_microvolt_per_K": {"300 K": [524, 327, 139, 31], "600 K": [624, 426, 232, 73], "900 K": [688, 490, 294, 115]}, "seebeck_coefficient_by_axis_microvolt_per_K": {"a": {"300 K": [645, 448, 260, 115], "600 K": [762, 564, 367, 183], "900 K": [809, 611, 413, 219]}, "b": {"300 K": [610, 413, 223, 95], "600 K": [735, 537, 343, 178], "900 K": [815, 617, 421, 239]}, "c": {"300 K": [572, 375, 187, 67], "600 K": [678, 480, 286, 119], "900 K": [740, 542, 345, 162]}}, "conductivity_over_relaxation_time_1e18_per_ohm_m_s": {"300 K": [0.02, 0.19, 1.8, 13], "600 K": [0.014, 0.14, 1.4, 12], "900 K": [0.011, 0.11, 1.1, 9.5]}, "conductivity_over_relaxation_time_by_axis_1e18_per_ohm_m_s": {"a": {"300 K": [0.0096, 0.096, 1.0, 12], "600 K": [0.011, 0.11, 1.1, 12], "900 K": [0.011, 0.11, 1.1, 11]}, "b": {"300 K": [0.0051, 0.051, 0.5, 4.2], "600 K": [0.0045, 0.045, 0.44, 4.1], "900 K": [0.0041, 0.041, 0.41, 3.9]}, "c": {"300 K": [0.044, 0.43, 3.9, 22], "600 K": [0.027, 0.27, 2.5, 18], "900 K": [0.018, 0.18, 1.7, 14]}}, "fermi_level_below_the_valence_band_top_eV": {"300 K": [-0.12, -0.06, 0.01, 0.12], "600 K": [-0.3, -0.18, -0.06, 0.09], "900 K": [-0.51, -0.33, -0.15, 0.05]}, "conductivity_mass_in_electron_masses": {"300 K": [1.4, 1.5, 1.6, 2.2], "600 K": [2.0, 2.0, 2.0, 2.4], "900 K": [2.6, 2.6, 2.6, 3.0]}, "seebeck_mass_in_electron_masses": {"300 K": [2.1, 2.1, 2.1, 3.0], "600 K": [2.6, 2.6, 2.7, 3.0], "900 K": [2.9, 2.9, 2.9, 3.0]}, "highest_power_factor_over_relaxation_time_1e10_W_per_m_K2_s": {"300 K": 9.4, "600 K": 25, "900 K": 36}, "doping_at_that_power_factor_per_cm3": {"300 K": 9e+20, "600 K": 1e+21, "900 K": 1e+21}, "seebeck_coefficient_at_that_power_factor_microvolt_per_K": {"300 K": 88, "600 K": 149, "900 K": 194}, "with_a_coefficient_of_at_least_100_microvolt_per_K": {"highest_power_factor_over_relaxation_time_1e10_W_per_m_K2_s": {"300 K": 9.3}, "doping_at_that_power_factor_per_cm3": {"300 K": 7e+20}, "seebeck_coefficient_at_that_power_factor_microvolt_per_K": {"300 K": 101}}, "gap_of_these_bands_eV": 2.74}, "ground_state": {"method": "r²SCAN", "program": "dft", "energy_above_hull_meV_per_atom": 9, "magnetic_order": "none"}, "notes_on_the_results": {"notes": ["The bands have a gap of 2.74 eV, against a gap of 2.74 eV without spin–orbit coupling.", "Within 0.3 eV of their top, the valence bands have maxima at Γ (one valley), at Γ (one valley, 0.09 eV lower) and at the zone-boundary point k = (0, 0, 0.5) (one valley, 0.21 eV lower). Here k is in the reciprocal axes of the conventional cell. Valleys with a barrier of under 15 meV between them count as one.", "The highest power factor is sought among the dopings of 10¹⁷ to 10²¹ per cm³ that give the coefficient the carriers' own sign, and leave the Fermi level within 0.5 eV of the gap. At 600 and 900 K it is still rising at one of those limits. At 300 K its coefficient is under 100 μV/K in size, so the carriers' own conduction of heat would leave a poor thermoelectric.", "The remaining notes are on the crystal's structure and ground state.", "The crystal lies 9 meV per atom above another structure of this formula, one from OQMD in space group Pmc2_1."]}, "run_times": {"this_property": ["r²SCAN+SOC single point with band energies, 3 runs (16 atoms, 54 k-points): from 16 s (bands at 46 k-points) to 21 s (bands at 74 k-points) on 16 vCPUs (AMD EPYC), summing to 55 s.", "BoltzTraP2, band interpolation and Boltzmann transport (16 atoms, 20 bands, 150 irreducible k-points): 8 s on 4 vCPUs (AMD EPYC).", "BoltzTraP2, band interpolation and search for valleys (16 atoms, 20 bands, 150 irreducible k-points): 3 s on 4 vCPUs (AMD EPYC).", "Together these used 15 vCPU-minutes."]}}